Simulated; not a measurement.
{"formula": "MgIr2In4", "space_group": "R-3m", "property": "relaxed structure and formation energy", "method": {"name": "r²SCAN", "program": "dft", "known_error": "On alloys and other crystals with few anions or none in our tests, it missed measured formation enthalpies by 0.05 eV per atom and volumes by 1.5% on average. Its competing phases and elements may have used any of our builds. Put on one zero, their energies agreed within 0.13 meV per atom in nine of ten, but about one magnetic run in fifty ended in another state."}, "notes": ["A learned potential took the relaxation's first steps, and DFT finished it. No distortion of lower symmetry was looked for, except any that an order of spins or orbitals brings, so the crystal may be unstable against one.", "The values with spin–orbit coupling rest on a further run, with no atom moved. All the others leave it out.", "The hull is built from a list of measured and predicted phases of these elements, in the same method. Most of those were relaxed by a learned potential and then loosely by DFT, which in a few left the potential's cell as it was.", "In our tests the cohesive energies of 22 transition metals missed by 0.4 eV per atom on average, and a compound carries its elements' errors in proportion.", "The states at the Fermi level are averaged over about 0.1 eV.", "A label such as In1 counts that element's sites, in the structure's order.", "The formation energy is relative to hcp Mg, fcc Ir and tetragonal In.", "Our list of phases has no other structure of this formula, so none was compared."], "values": {"formation_energy_eV_per_atom": -0.253, "energy_above_hull_meV_per_atom": 77, "cohesive_energy_eV_per_atom": 3.9, "band_gap_eV": 0.0, "states_at_fermi_level_per_eV_per_atom": 0.42, "unenhanced_sommerfeld_coefficient_mJ_per_K2_per_mol_of_atoms": 1.0, "density_g_per_cm3": 9.11, "volume_Å3_per_atom": 22.59, "magnetic_order": "none", "formation_energy_with_spin_orbit_eV_per_atom": -0.246, "band_gap_with_spin_orbit_eV": 0.0, "states_at_fermi_level_with_spin_orbit_per_eV_per_atom": 0.41, "dimensions_of_bonding": 3, "is_polar": false, "nearest_neighbours_Å": {"Mg–Ir": 2.61, "Ir–In": 2.71}, "neighbours": {"Mg": "2 Ir at 2.61 Å (180° apart) and 6 In at 3.20 Å", "Ir": "1 Mg at 2.61 Å and 7 In (3 at 2.71, 1 at 2.77 and 3 at 2.79 Å)", "In1": "4 Ir (1 at 2.77 and 3 at 2.79 Å) and 6 In (3 at 3.13 and 3 at 3.15 Å)", "In2": "3 Ir at 2.71 Å, 3 In at 3.13 Å and 3 Mg at 3.20 Å"}, "lowest_mixture_of_other_formulas": [{"formula": "IrIn3", "space_group": "Pnma", "share_of_atoms": 0.571, "formation_energy_eV_per_atom": -0.269, "structure_is_from": "the Materials Project"}, {"formula": "MgIrIn", "space_group": "P4_2/mmc", "share_of_atoms": 0.429, "formation_energy_eV_per_atom": -0.412, "structure_is_by_analogy": true}], "energy_above_that_mixture_meV_per_atom": 77}, "structure": {"cell": {"a": 4.508, "c": 26.961}, "sites": [["Mg", "3a", 0, 0, 0], ["Ir", "6c", 0, 0, 0.0968], ["In", "6c", 0, 0, 0.1996], ["In", "6c", 0, 0, 0.4026]], "relaxed_in": "r²SCAN", "before_relaxation": {"source": "a calculated one from the Alexandria database", "space_group": "R-3m", "cell": {"a": 4.547, "c": 27.113}, "sites": [["Mg", "3a", 0, 0, 0], ["Ir", "6c", 0, 0, 0.0967], ["In", "6c", 0, 0, 0.2], ["In", "6c", 0, 0, 0.4013]]}}, "notes_on_the_results": {"notes": ["No lower state came from starting with parallel or opposed spins."]}, "run_times": {"relaxation_and_ground_state": ["The learned potential PET-MAD, first guess at the structure, which DFT may not use (7 atoms): 15 s on 4 vCPUs (AMD EPYC).", "r²SCAN single point, 8 runs: from 5 s (7 atoms, 50 k-points, spin-polarised) to 24 s (14 atoms, 128 k-points, spin-polarised, light settings) on 4 vCPUs (AMD EPYC), summing to 1.8 min.", "r²SCAN single point, 2 runs (14 atoms, 128 k-points, spin-polarised, light settings): 10 to 12 s each on 16 vCPUs (AMD EPYC).", "r²SCAN relaxation (7 atoms, 338 k-points, 5 steps): 7 s on 16 vCPUs (AMD EPYC).", "r²SCAN single point with band energies (7 atoms, 338 k-points, bands at 156 k-points): 19 s on 4 vCPUs (Intel Xeon).", "r²SCAN single point with density of states (7 atoms, 196 k-points, 1,568-point k-mesh for the density of states): 11 s on 4 vCPUs (AMD EPYC).", "r²SCAN+SOC single point with density of states (7 atoms, 196 k-points, 1,568-point k-mesh for the density of states): 18 s on 16 vCPUs (AMD EPYC).", "Together these used 23 vCPU-minutes."]}}